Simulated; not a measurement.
{"formula": "MgGa2Te4", "space_group": "I-42m", "property": "relaxed structure and formation energy", "method": {"name": "r²SCAN+rVV10", "program": "dft"}, "notes": ["A learned potential took the relaxation's first steps, and DFT finished it. No distortion of lower symmetry was looked for, except any that an order of spins or orbitals brings, so the crystal may be unstable against one.", "The values with spin–orbit coupling rest on a further run, with no atom moved. All the others leave it out.", "The hull is built from a list of measured and predicted phases of these elements, in the same method. Most of those were relaxed by a learned potential and then loosely by DFT, which in a few left the potential's cell as it was.", "The formation energy is relative to hcp Mg, α-Ga and trigonal Te.", "Without spin–orbit coupling, a narrow gap in r²SCAN+rVV10 of a compound of Sb, Te, Hg or Tl can be too wide as well as too narrow.", "With spin–orbit coupling a gap in r²SCAN+rVV10 is usually too narrow, so it needn't be nearer the real one than the gap without."], "caution": "Some of these results are doubtful; see the notes after them.", "values": {"formation_energy_eV_per_atom": -0.553, "energy_above_hull_meV_per_atom": 19, "cohesive_energy_eV_per_atom": 3.11, "band_gap_eV": 0.96, "gap_is_direct": true, "least_direct_gap_eV": 0.96, "density_g_per_cm3": 5.05, "volume_Å3_per_atom": 31.64, "magnetic_order": "none", "formation_energy_with_spin_orbit_eV_per_atom": -0.546, "band_gap_with_spin_orbit_eV": 0.72, "least_direct_gap_with_spin_orbit_eV": 0.72, "dimensions_of_bonding": 3, "is_polar": false, "nearest_neighbours_Å": {"Ga–Te": 2.65, "Mg–Te": 2.77}, "neighbours": {"Mg": "4 Te at 2.77 Å [MgTe₄ tetrahedron]", "Ga": "4 Te at 2.65 Å [GaTe₄ tetrahedron]", "Te": "2 Ga at 2.65 Å and 1 Mg at 2.77 Å"}, "lowest_mixture_of_other_formulas": [{"formula": "Ga2Te3", "space_group": "Cc", "share_of_atoms": 0.714, "formation_energy_eV_per_atom": -0.382, "structure_is_from": "the Materials Project"}, {"formula": "MgTe", "space_group": "P6_3mc", "share_of_atoms": 0.286, "formation_energy_eV_per_atom": -1.029, "structure_is_from": "the Materials Project"}], "energy_above_that_mixture_meV_per_atom": 14}, "structure": {"cell": {"a": 5.957, "c": 12.484}, "sites": [["Mg", "2a", 0, 0, 0], ["Ga", "4d", 0, 0.5, 0.25], ["Te", "8i", 0.2255, 0.2255, 0.3773]], "relaxed_in": "r²SCAN+rVV10", "before_relaxation": {"source": "a calculated one from the Alexandria database", "space_group": "I-42m", "cell": {"a": 6.05, "c": 12.644}, "sites": [["Mg", "2a", 0, 0, 0], ["Ga", "4d", 0, 0.5, 0.25], ["Te", "8i", 0.2255, 0.2255, 0.3776]]}}, "notes_on_the_results": {"notes": ["Through its 4 Te, Mg shares corners with 8 Ga. Through its 4 Te, Ga shares corners with 4 Mg and 4 Ga (Ga–Te–Ga 105°).", "The crystal lies 19 meV per atom above another structure of this formula, one built by analogy with a form of ZnGa₂Te₄, in space group I-4. That structure has a formation energy of −0.572 eV per atom and 31.9 Å³ per atom, and is listed with 7 atoms in its primitive cell. On its own mesh of k-points, that structure's gap is 1.7 eV in r²SCAN+rVV10.", "No moments survive from a start with parallel spins.", "The band gap is direct, at Γ."], "on_the_method": {"known_error": "On compounds with a large volume per atom in our tests, it missed measured formation enthalpies by 0.06 eV per atom and volumes by 1.7% on average. Its competing phases and elements may have used any of our builds. Put on one zero, their energies agreed within 0.13 meV per atom in nine of ten, but about one magnetic run in fifty ended in another state."}}, "run_times": {"relaxation_and_ground_state": ["The learned potential PET-MAD, first guess at the structure, which DFT may not use (7 atoms): 12 s on 4 vCPUs (AMD EPYC).", "r²SCAN+rVV10 single point, 3 runs (7 atoms): from 7 s (75 k-points) to 12 s (200 k-points) on 4 vCPUs (AMD EPYC), summing to 31 s.", "r²SCAN+rVV10 relaxation (7 atoms, 75 k-points, 5 steps): 14 s on 4 vCPUs (AMD EPYC).", "r²SCAN+rVV10 single point with band energies, 2 runs (7 atoms, 147 k-points): 13 s (bands at 3 k-points) and 20 s (bands at 70 k-points) on 4 vCPUs (AMD EPYC).", "r²SCAN+rVV10+SOC single point with band energies, 2 runs (7 atoms, 75 k-points): 9 s (bands at 8 k-points) and 13 s (with a search for the band edges over many further k-points) on 16 vCPUs (AMD EPYC).", "Together these used 12 vCPU-minutes."]}}